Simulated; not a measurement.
{"series": "The asymmetric 45.0° boundary (4 -4 1)/(-1 -14 10) (Σ99) in cubic conductors", "what_changes": "the conductor", "about": "These values are gathered from the members' own records, and the series may have further members that aren't given here. A pair of members is compared in the methods that have both. The methods disagree on it if two put it in opposite orders, each by more than any stated margin, and it's otherwise too close to tell if one is within that margin. Signs are counted likewise. A percentage is null where the mean size is within the margin. Agreement between methods doesn't show that they're right.", "quantities": [{"quantity": "the specific resistance at 300 K, in fΩ m²", "methods_and_checks": [{"for": ["Cu (fcc)", "Ir (fcc)", "Mo (bcc)", "Rh (fcc)"], "about": "Plane-wave DFT, of one flat boundary in a small repeat, which r²SCAN relaxed from learned potentials' proposals. A resistance is from the Landauer transmission, and leaves out the perfect crystals' ballistic one. This method missed its lab check. As a share of what measured polycrystals show for each boundary crossed, which is itself uncertain by up to twofold, the median resistance of three to five clean general boundaries was about 110% in Al, 30% in Cu and 30% in Ni. Against less certain measurements it was about 110% in Ag, 50% in Au and 90% in Mo. In Zn the search gave too few boundaries to compare. Earlier studies by this method missed too, as real boundaries in bulk metals resisted more than the calculated ones. These energies haven't been compared with measurements."}, {"for": ["Al3Sc (L12)", "CoSi2 (fluorite)", "NiAl (CsCl type)", "RuAl (CsCl type)"], "about": "Plane-wave DFT, of one flat boundary in a small repeat, which r²SCAN relaxed from learned potentials' proposals. A resistance is from the Landauer transmission, and leaves out the perfect crystals' ballistic one. We found no usable measurement of the resistance of a boundary or fault in such a compound. On elemental metals' clean boundaries this method missed its lab check, as in earlier studies, since real polycrystals resisted up to several times as much. These energies haven't been compared with measurements."}], "members": [{"member": "Cu (fcc)", "note": "In r²SCAN another form, within 0.01 J/m² of this one, resists 8% more.", "r²SCAN": 0.194, "PBEsol": 0.194, "LAK": 0.2}, {"member": "Al3Sc (L12)", "note": "In r²SCAN another form, within 0.04 J/m² of this one, resists 6% more.", "r²SCAN": 2.05, "PBEsol": 2.01, "LAK": 2.07}, {"member": "CoSi2 (fluorite)", "r²SCAN": 2.24, "PBEsol": 2.13, "LAK": 2.34}, {"member": "Ir (fcc)", "r²SCAN": 0.69, "PBEsol": 0.671, "LAK": 0.727, "PBEsol+SOC": 0.701}, {"member": "Mo (bcc)", "r²SCAN": 0.936, "PBEsol": 0.894, "LAK": 0.994}, {"member": "NiAl (CsCl type)", "note": "In r²SCAN another form, within 0.04 J/m² of this one, resists 6% less.", "r²SCAN": 0.76, "PBEsol": 0.723, "LAK": 0.815}, {"member": "Rh (fcc)", "r²SCAN": 0.472, "PBEsol": 0.478, "LAK": 0.461}, {"member": "RuAl (CsCl type)", "r²SCAN": 1.41, "PBEsol": 1.34, "LAK": 1.51}], "agreement": {"margin": 0.07, "all methods": {"on_each_member's_sign": {"agree": 8, "disagree": 0}, "on_each_pair's_order": {"agree": 27, "disagree": 0, "too_close_to_tell": 1}}, "PBEsol against r²SCAN": {"on_each_member's_sign": {"agree": 8, "disagree": 0}, "on_each_pair's_order": {"agree": 27, "disagree": 0, "too_close_to_tell": 1}, "mean_difference": -0.039, "mean_absolute_difference_as_percent_of_the_mean_size": 3.7, "mean_absolute_difference_in_changes_between_members_as_percent_of_their_mean_size": 5.0}, "LAK against r²SCAN": {"on_each_member's_sign": {"agree": 8, "disagree": 0}, "on_each_pair's_order": {"agree": 27, "disagree": 0, "too_close_to_tell": 1}, "mean_difference": 0.0456, "mean_absolute_difference_as_percent_of_the_mean_size": 4.4, "mean_absolute_difference_in_changes_between_members_as_percent_of_their_mean_size": 5.6}}}, {"quantity": "the energy, in J/m²", "methods_and_checks": [{"for": ["Cu (fcc)", "Ir (fcc)", "Mo (bcc)", "Rh (fcc)"], "about": "Plane-wave DFT, of one flat boundary in a small repeat, which r²SCAN relaxed from learned potentials' proposals. A resistance is from the Landauer transmission, and leaves out the perfect crystals' ballistic one. This method missed its lab check. As a share of what measured polycrystals show for each boundary crossed, which is itself uncertain by up to twofold, the median resistance of three to five clean general boundaries was about 110% in Al, 30% in Cu and 30% in Ni. Against less certain measurements it was about 110% in Ag, 50% in Au and 90% in Mo. In Zn the search gave too few boundaries to compare. Earlier studies by this method missed too, as real boundaries in bulk metals resisted more than the calculated ones. These energies haven't been compared with measurements."}, {"for": ["Al3Sc (L12)", "CoSi2 (fluorite)", "NiAl (CsCl type)", "RuAl (CsCl type)"], "about": "Plane-wave DFT, of one flat boundary in a small repeat, which r²SCAN relaxed from learned potentials' proposals. A resistance is from the Landauer transmission, and leaves out the perfect crystals' ballistic one. We found no usable measurement of the resistance of a boundary or fault in such a compound. On elemental metals' clean boundaries this method missed its lab check, as in earlier studies, since real polycrystals resisted up to several times as much. These energies haven't been compared with measurements."}], "members": [{"member": "Cu (fcc)", "note": "In r²SCAN another form, within 0.01 J/m² of this one, resists 8% more.", "r²SCAN": 1.01, "PBEsol": 1.05, "RPBE": 0.82}, {"member": "Al3Sc (L12)", "note": "In r²SCAN another form, within 0.04 J/m² of this one, resists 6% more.", "r²SCAN": 1.23, "PBEsol": 1.2, "RPBE": 1.03}, {"member": "CoSi2 (fluorite)", "r²SCAN": 1.41, "PBEsol": 1.28, "RPBE": 1.13}, {"member": "Ir (fcc)", "r²SCAN": 1.94, "PBEsol": 2.12, "RPBE": 1.77}, {"member": "Mo (bcc)", "r²SCAN": 2.23, "PBEsol": 2.17, "RPBE": 1.99}, {"member": "NiAl (CsCl type)", "note": "In r²SCAN another form, within 0.04 J/m² of this one, resists 6% less.", "r²SCAN": 1.38, "PBEsol": 1.29, "RPBE": 1.14}, {"member": "Rh (fcc)", "r²SCAN": 1.66, "PBEsol": 1.84, "RPBE": 1.5}, {"member": "RuAl (CsCl type)", "r²SCAN": 1.79, "PBEsol": 1.79, "RPBE": 1.59}], "agreement": {"margin": 0.03, "all methods": {"on_each_member's_sign": {"agree": 8, "disagree": 0}, "on_each_pair's_order": {"agree": 26, "disagree": 1, "too_close_to_tell": 1}}, "PBEsol against r²SCAN": {"on_each_member's_sign": {"agree": 8, "disagree": 0}, "on_each_pair's_order": {"agree": 26, "disagree": 1, "too_close_to_tell": 1}, "mean_difference": 0.0113, "mean_absolute_difference_as_percent_of_the_mean_size": 5.6, "mean_absolute_difference_in_changes_between_members_as_percent_of_their_mean_size": 28.4}, "RPBE against r²SCAN": {"on_each_member's_sign": {"agree": 8, "disagree": 0}, "on_each_pair's_order": {"agree": 27, "disagree": 0, "too_close_to_tell": 1}, "mean_difference": -0.21, "mean_absolute_difference_as_percent_of_the_mean_size": 13.3, "mean_absolute_difference_in_changes_between_members_as_percent_of_their_mean_size": 9.9}}}]}